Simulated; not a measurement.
{"formula": "VFeCoBe", "space_group": "F-43m", "property": "orbital make-up of the electronic states", "method": {"name": "r²SCAN, with Löwdin's projections of the states", "program": "our DFT code", "known_error": "In our tests on 61 crystals, our DFT code and VASP agreed within 0.05 eV on a centre and 1 point on a share nine times in ten, but another choice of orbitals often changes a share by 10 to 60% of itself, and typically moves a centre by 0.1 eV, or by 0.3 for an early metal's d and 0.7 for a metal's p."}, "notes": ["Our DFT code projects the states on free atoms' orbitals, made orthogonal by Löwdin's method, and our own script averages over energy, so counts and shares are approximate.", "A shell's centre is the mean energy of the middle 80% of its filled states, over all its element's atoms, and its marks are the means around their 10% and 90% points. Its count includes its share of the bonds, so a formally empty shell has one too.", "Energies are from the valence-band top, and states are counted down to −12 eV, or −17 for V 3d. A shell may have gaps between its marks, so its centre is a mean and needn't be a level. Weight in a distant band can pull a mark far out, and the centre too.", "The shares of the highest filled and the lowest empty state are means over any states that are degenerate with them. Those within 0.3 eV can differ, since a flatter band nearby can outweigh that state.", "The rest of the states lies in shells that aren't named, such as most elements' outer s, or in no orbital, as between the atoms. Most metals' empty p shells aren't projected on, so their neighbours' counts and shares take in part of that weight.", "The remaining notes are on the crystal's structure and ground state.", "r²SCAN puts the magnetic metals Cr, Fe and Co too low in energy beside many of their compounds, so one that has been made can seem unstable, most of all where that element is among its competing phases.", "In an intermetallic compound, boride, carbide or silicide of a transition metal, the gap in r²SCAN can be too wide as well as too narrow."], "structure": {"cell": {"a": 5.436}, "sites": [["V", "4a", 0, 0, 0], ["Fe", "4c", 0.25, 0.25, 0.25], ["Co", "4d", 0.75, 0.75, 0.75], ["Be", "4b", 0.5, 0.5, 0.5]], "relaxed_in": "r²SCAN", "starting_structure": "a calculated one from the Alexandria database"}, "values": {"filled_shells": {"V 3d": {"electrons_per_atom": 3.9, "centre_eV": -2.94, "lower_mark_eV": -4.9, "upper_mark_eV": -1.4}, "Fe 3d": {"electrons_per_atom": 6.9, "centre_eV": -2.06, "lower_mark_eV": -4.0, "upper_mark_eV": -0.9}, "Co 3d": {"electrons_per_atom": 7.8, "centre_eV": -2.53, "lower_mark_eV": -4.2, "upper_mark_eV": -1.1}}, "shares_within_0.3_eV_of_the_valence_band_top_percent": {"Fe 3d": 40, "Co 3d": 32, "V 3d": 22, "the rest": 6}, "shares_within_0.3_eV_of_the_conduction_band_bottom_percent": {"Fe 3d": 38, "Co 3d": 38, "V 3d": 20, "the rest": 4}, "shares_of_the_highest_filled_state_percent": {"Fe 3d": 36, "V 3d": 31, "Co 3d": 29, "the rest": 5}, "shares_of_the_lowest_empty_state_percent": {"Co 3d": 46, "Fe 3d": 42, "V 3d": 12}}, "ground_state": {"method": "r²SCAN", "program": "our DFT code", "energy_above_hull_meV_per_atom": 41, "magnetic_order": "none"}, "run_times": {"this_property": ["Our DFT code, r²SCAN single point with density of states (4 atoms, 9×9×9 k-mesh, 18×18×18 k-mesh for the density of states): 18 s on 4 vCPUs (Intel Xeon)."]}}